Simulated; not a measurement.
{"formula": "GdWO4Cl", "space_group": "C2/m", "property": "band gap", "method": {"name": "HSE06, without phonons or spin–orbit coupling, but for the values that name the coupling", "program": "dft"}, "notes": ["HSE06's band edges were sought on its k-mesh, at points where the ground state's bands lie at or near their edges, and where its own levels pointed to a narrower gap. So a place that symmetry doesn't fix is usually taken from those bands, and is only rough.", "That is with the moments along c, and is only an estimate, since a magnet's band edges may be other states in the two methods.", "Coordinates of k are in the reciprocal axes of the conventional cell.", "The remaining notes are on the crystal's structure and ground state.", "r²SCAN can choose the wrong magnetic order, or give one to a crystal that really has none."], "caution": "The crystal's structure or ground state is in some doubt; see the notes after the results.", "values": {"band_gap_eV": 4.58, "gap_type": "indirect", "valence_top_at": "Γ", "conduction_bottom_at": "zone-boundary point k = (0, 0, 0.5)", "least_direct_gap_eV": 4.99, "least_direct_gap_at": "near k = (0, 0.29, 0)", "band_gap_with_spin_orbit_eV": 4.55}, "structure": {"cell": {"a": 10.356, "b": 7.347, "c": 6.916, "beta": 107.36}, "sites": [["Gd", "4i", 0.2227, 0, 0.1154], ["W", "4i", 0.3632, 0, 0.7338], ["O", "4i", 0.2968, 0, 0.4686], ["O", "4i", 0.4582, 0, 0.1968], ["O", "8j", 0.1987, 0.3114, 0.155], ["Cl", "4i", 0.0106, 0, 0.764]], "relaxed_in": "r²SCAN", "starting_structure": "a calculated one from the Materials Project"}, "ground_state": {"method": "r²SCAN", "program": "dft", "energy_above_hull_meV_per_atom": 0, "band_gap_eV": 3.69, "band_gap_with_spin_orbit_eV": 3.66, "magnetic_order": "antiferromagnetic", "kind_of_order_is_decided_in_this_method": false}, "notes_on_the_results": {"notes": ["The gap with spin–orbit coupling is HSE06's, less the 0.03 eV that the coupling takes from the gap in r²SCAN on this structure.", "The remaining notes are on the crystal's structure and ground state.", "The magnetic order is undecided, since the lowest states are too close to rank with confidence.", "The gap depends on the order: in r²SCAN and on the same k-points, another state, with a net moment of 7.0 μB per formula unit, has a gap that is 0.07 eV narrower."], "on_the_method": {"known_error": "In our tests on 35 oxides of early transition metals to which it gave over 4 eV, HSE06's gap was always wider than the measured one, mostly an edge of absorption, by 1.0 eV on average."}}, "run_times": {"this_property": ["HSE06 single point with band energies (14 atoms, 3×3×3 k-mesh, bands at 8 k-points, spin-polarised): 71 s on 16 vCPUs (AMD EPYC)."]}}